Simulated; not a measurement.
{"formula": "NdBe13", "space_group": "Fm-3c", "property": "relaxed structure and formation energy", "method": {"name": "r²SCAN", "program": "our DFT code", "known_error": "On compounds of trivalent lanthanides with 4f in the core in our tests, it missed measured volumes by 1.5% and five formation enthalpies by 0.1 eV per atom on average. Its competing phases and elements may have used one too. Put on one zero, their energies agreed within 0.13 meV per atom in nine of ten, but about one magnetic run in fifty ended in another state."}, "notes": ["A learned potential took the relaxation's first steps, and DFT finished it. No distortion of lower symmetry was looked for, except any that an order of spins or orbitals brings, so the crystal may be unstable against one.", "The hull is built from a list of measured and predicted phases of these elements, in the same method. Most of those were relaxed by a learned potential and then loosely by DFT, which in a few left the potential's cell as it was.", "The states at the Fermi level are averaged over about 0.1 eV.", "A label such as Be1 counts that element's sites, in the structure's order.", "The formation energy is relative to double hcp Nd and hcp Be.", "Our list of phases has no other structure of this formula, so none was compared.", "Nd is calculated as trivalent, with its 4f electrons held in the core, so their moment and levels are left out. Its PAW file is pslibrary's, regenerated with an added f projector that was set by agreement with VASP.", "Holding 4f in the core leaves false steps in formation energy from one lanthanide to the next. The energy above the hull mostly cancels these steps. A frozen 4f shell overstates the lanthanides' contraction. In our r²SCAN tests against measured cells, insulators' volumes were typically 2% too large with Pr or Nd and 1 to 2% too small with Dy to Tm, against 0.5% too large with Y, La or Lu."], "values": {"formation_energy_eV_per_atom": -0.173, "energy_above_hull_meV_per_atom": 0, "band_gap_eV": 0.0, "states_at_fermi_level_per_eV_per_atom": 0.18, "unenhanced_sommerfeld_coefficient_mJ_per_K2_per_mol_of_atoms": 0.43, "density_g_per_cm3": 3.17, "volume_Å3_per_atom": 9.79, "magnetic_order_without_4f_moments": "none", "dimensions_of_bonding": 3, "is_polar": false, "nearest_neighbours_Å": {"Be–Be": 2.15, "Nd–Be": 3.04}, "neighbours": {"Nd": "24 Be at 3.04 Å", "Be1": "12 Be at 2.15 Å [icosahedron]", "Be2": "10 Be at 2.15 to 2.32 Å and 2 Nd at 3.04 Å"}, "lowest_mixture_of_other_formulas": [{"formula": "NdBe11", "space_group": "I4_1/amd", "share_of_atoms": 0.857, "formation_energy_eV_per_atom": -0.115, "structure_is_by_analogy": true}, {"formula": "Be", "share_of_atoms": 0.143}], "energy_above_that_mixture_meV_per_atom": -75}, "measured": ["Measured: density 3.126 g/cm³ (X-ray density)."], "structure": {"cell": {"a": 10.312}, "sites": [["Nd", "8a", 0.25, 0.25, 0.25], ["Be", "8b", 0, 0, 0], ["Be", "96i", 0, 0.1125, 0.1757]], "relaxed_in": "r²SCAN", "before_relaxation": {"source": "a calculated one from the Materials Project", "space_group": "Fm-3c", "cell": {"a": 10.318}, "sites": [["Nd", "8a", 0.25, 0.25, 0.25], ["Be", "8b", 0, 0, 0], ["Be", "96i", 0, 0.1129, 0.1756]]}}, "notes_on_the_results": {"notes": ["The relaxed crystal is itself among the listed phases, one from the Materials Project, and the Materials Project or the COD lists a sample in its space group.", "No moments survive from a start with parallel spins."]}, "run_times": {"relaxation_and_ground_state": ["The learned potential PET-OMat, first guess at the structure, which DFT may not use (28 atoms): 11 s on 4 vCPUs (Intel Xeon).", "Our DFT code, r²SCAN single point, 4 runs (28 atoms): from 6 s (5×5×5 k-mesh, light settings) to 12 s (7×7×7 k-mesh) on 4 vCPUs (AMD EPYC), summing to 38 s.", "Our DFT code, r²SCAN relaxation (28 atoms, 5×5×5 k-mesh, 6 steps): 7 s on 16 vCPUs (AMD EPYC).", "Our DFT code, r²SCAN single point with band energies (28 atoms, 6×6×6 k-mesh, bands at 47 k-points): 7 s on 16 vCPUs (AMD EPYC).", "Together these used 7.0 vCPU-minutes."]}}